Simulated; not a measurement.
{"series": "Ions by the loss of Cl from MCl2(OH), in the gas", "what_changes": "the central atom, M", "about": "These values are gathered from the members' own records, and the series may have further members that aren't given here. A pair of members is compared in the methods that have both. The methods disagree on it if two put it in opposite orders, each by more than any stated margin, and it's otherwise too close to tell if one is within that margin. Signs are counted likewise. A percentage is null where the mean size is within the margin. Agreement between methods doesn't show that they're right.", "quantities": [{"quantity": "the threshold at 0 K of dissociative attachment, with the electron on what is lost, in eV", "methods_and_checks": ["A threshold is the least energy that an electron has to bring for the parts at rest, with no barrier or resonance calculated, and a negative one means that the step gives out energy. Single points in PySCF, in a triple-zeta basis with diffuse functions (quadruple zeta for CCSD(T)), on ωB97X-D3(BJ) structures, with a shared spin–orbit shift and, unless the value is vertical, zero-point energy. A member may never have been made. Each ion has the lowest form that any start reached. Other isomers weren't searched for, and may lie lower. Thresholds of attachment aren't checked against measurements."], "members": [{"member": "e⁻ + TiCl2(OH) → TiCl(OH) + Cl⁻", "ωB97M-V": 1.06, "PBE0-D3(BJ)": 1.15, "r²SCAN-D4": 1.28, "B2GP-PLYP-D3(BJ)": 1.16, "CCSD(T)": 1.25}, {"member": "e⁻ + ZrCl2(OH) → ZrCl(OH) + Cl⁻", "note": "The singlet of ZrCl(OH) lies too close to its triplet to be sure of its spin.", "ωB97M-V": 1.81, "PBE0-D3(BJ)": 1.78, "r²SCAN-D4": 1.8, "B2GP-PLYP-D3(BJ)": 1.87, "CCSD(T)": 1.85}, {"member": "e⁻ + HfCl2(OH) → HfCl(OH) + Cl⁻", "ωB97M-V": 1.45, "PBE0-D3(BJ)": 1.79, "r²SCAN-D4": 1.86, "B2GP-PLYP-D3(BJ)": 1.63, "CCSD(T)": 1.47}, {"member": "e⁻ + TaCl2(OH) → TaCl(OH) + Cl⁻", "note": "The methods disagree on the spin of TaCl(OH): the doublet is lower in ωB97M-V, by up to 0.12 eV. The relaxed TaCl(OH) is taken as the quartet in every method. The triplet of TaCl2(OH) lies too close to its singlet to be sure of its spin. Its own record has more doubts.", "ωB97M-V": 1.48, "PBE0-D3(BJ)": 1.3, "r²SCAN-D4": 1.39, "B2GP-PLYP-D3(BJ)": 1.44, "CCSD(T)": 1.36}, {"member": "e⁻ + MoCl2(OH) → MoCl(OH) + Cl⁻", "ωB97M-V": 0.57, "PBE0-D3(BJ)": 0.63, "r²SCAN-D4": 0.66, "B2GP-PLYP-D3(BJ)": 0.68, "CCSD(T)": 0.6}, {"member": "e⁻ + WCl2(OH) → WCl(OH) + Cl⁻", "note": "The methods disagree on the spin of WCl(OH): the quintet is lower in PBE0-D3(BJ) and r²SCAN-D4, by up to 0.24 eV. The relaxed WCl(OH) is taken as the triplet in every method. The methods disagree on the spin of WCl(OH): the singlet is lower in r²SCAN-D4, by up to 0.13 eV. The relaxed WCl(OH) is taken as the triplet in every method.", "ωB97M-V": 0.53, "PBE0-D3(BJ)": 1.0, "r²SCAN-D4": 1.18, "B2GP-PLYP-D3(BJ)": 0.72, "CCSD(T)": 0.67}, {"member": "e⁻ + RuCl2(OH) → RuCl(OH) + Cl⁻", "note": "The doublet of RuCl2(OH) lies too close to its quartet to be sure of its spin.", "ωB97M-V": -1.0, "PBE0-D3(BJ)": -0.82, "r²SCAN-D4": -0.55, "B2GP-PLYP-D3(BJ)": -0.9, "CCSD(T)": -0.95}, {"member": "e⁻ + CoCl2(OH) → CoCl(OH) + Cl⁻", "ωB97M-V": -1.75, "PBE0-D3(BJ)": -1.38, "r²SCAN-D4": -0.9, "B2GP-PLYP-D3(BJ)": -1.69, "CCSD(T)": -1.47}, {"member": "e⁻ + RhCl2(OH) → RhCl(OH) + Cl⁻", "note": "The methods disagree on the spin of RhCl2(OH): the triplet is lower in r²SCAN-D4, by up to 0.03 eV. The relaxed RhCl2(OH) is taken as the singlet in every method.", "ωB97M-V": -1.34, "PBE0-D3(BJ)": -1.17, "r²SCAN-D4": -0.86, "B2GP-PLYP-D3(BJ)": -1.06, "CCSD(T)": -1.12}, {"member": "e⁻ + IrCl2(OH) → IrCl(OH) + Cl⁻", "note": "The triplet of IrCl2(OH) lies too close to its singlet to be sure of its spin.", "ωB97M-V": -0.97, "PBE0-D3(BJ)": -0.73, "r²SCAN-D4": -0.68, "B2GP-PLYP-D3(BJ)": -0.72, "CCSD(T)": -0.82}, {"member": "e⁻ + BCl2(OH) → BCl(OH) + Cl⁻", "ωB97M-V": 1.64, "PBE0-D3(BJ)": 1.55, "r²SCAN-D4": 1.44, "B2GP-PLYP-D3(BJ)": 1.55, "CCSD(T)": 1.59}, {"member": "e⁻ + AlCl2(OH) → AlCl(OH) + Cl⁻", "ωB97M-V": 1.5, "PBE0-D3(BJ)": 1.36, "r²SCAN-D4": 1.36, "B2GP-PLYP-D3(BJ)": 1.45, "CCSD(T)": 1.51}, {"member": "e⁻ + GaCl2(OH) → GaCl(OH) + Cl⁻", "ωB97M-V": 0.6, "PBE0-D3(BJ)": 0.61, "r²SCAN-D4": 0.56, "B2GP-PLYP-D3(BJ)": 0.66, "CCSD(T)": 0.71}, {"member": "e⁻ + InCl2(OH) → InCl(OH) + Cl⁻", "ωB97M-V": 0.15, "PBE0-D3(BJ)": 0.12, "r²SCAN-D4": 0.06, "B2GP-PLYP-D3(BJ)": 0.14, "CCSD(T)": 0.21}, {"member": "e⁻ + SiCl2(OH) → SiCl(OH) + Cl⁻", "ωB97M-V": -1.02, "PBE0-D3(BJ)": -0.65, "r²SCAN-D4": -0.54, "B2GP-PLYP-D3(BJ)": -0.81, "CCSD(T)": -0.87}, {"member": "e⁻ + GeCl2(OH) → GeCl(OH) + Cl⁻", "ωB97M-V": -1.82, "PBE0-D3(BJ)": -1.59, "r²SCAN-D4": -1.54, "B2GP-PLYP-D3(BJ)": -1.72, "CCSD(T)": -1.76}, {"member": "e⁻ + SnCl2(OH) → SnCl(OH) + Cl⁻", "ωB97M-V": -1.82, "PBE0-D3(BJ)": -1.67, "r²SCAN-D4": -1.61, "B2GP-PLYP-D3(BJ)": -1.84, "CCSD(T)": -1.83}], "agreement": {"margin": 0.05, "all methods": {"on_each_member's_sign": {"agree": 17, "disagree": 0}, "on_each_pair's_order": {"agree": 121, "disagree": 6, "too_close_to_tell": 9}}, "PBE0-D3(BJ) against ωB97M-V": {"on_each_member's_sign": {"agree": 17, "disagree": 0}, "on_each_pair's_order": {"agree": 124, "disagree": 2, "too_close_to_tell": 10}, "mean_difference": 0.13, "mean_absolute_difference_as_percent_of_the_mean_size": 15.4, "mean_absolute_difference_in_changes_between_members_as_percent_of_their_mean_size": 14.5}, "r²SCAN-D4 against ωB97M-V": {"on_each_member's_sign": {"agree": 17, "disagree": 0}, "on_each_pair's_order": {"agree": 122, "disagree": 3, "too_close_to_tell": 11}, "mean_difference": 0.226, "mean_absolute_difference_as_percent_of_the_mean_size": 24.3, "mean_absolute_difference_in_changes_between_members_as_percent_of_their_mean_size": 22.4}, "B2GP-PLYP-D3(BJ) against ωB97M-V": {"on_each_member's_sign": {"agree": 17, "disagree": 0}, "on_each_pair's_order": {"agree": 124, "disagree": 2, "too_close_to_tell": 10}, "mean_difference": 0.0876, "mean_absolute_difference_as_percent_of_the_mean_size": 9.3, "mean_absolute_difference_in_changes_between_members_as_percent_of_their_mean_size": 8.1}, "CCSD(T) against ωB97M-V": {"on_each_member's_sign": {"agree": 17, "disagree": 0}, "on_each_pair's_order": {"agree": 126, "disagree": 0, "too_close_to_tell": 10}, "mean_difference": 0.0782, "mean_absolute_difference_as_percent_of_the_mean_size": 8.2, "mean_absolute_difference_in_changes_between_members_as_percent_of_their_mean_size": 7.5}}}, {"quantity": "the threshold at 0 K of dissociative ionisation, in eV", "methods_and_checks": ["A threshold is the least energy that an electron has to bring for the parts at rest, with no barrier or resonance calculated, and a negative one means that the step gives out energy. Single points in PySCF, in a triple-zeta basis with diffuse functions (quadruple zeta for CCSD(T)), on ωB97X-D3(BJ) structures, with a shared spin–orbit shift and, unless the value is vertical, zero-point energy. A member may never have been made. Each ion has the lowest form that any start reached. Other isomers weren't searched for, and may lie lower. The check that follows covers only the members that are marked as within it. On 16 measured thresholds of dissociative ionisation (of halomethanes, three hydrides and three carbonyls), ωB97M-V is off by a mean of 0.25 eV (2.1%), which passes the limit of 3% that was set beforehand, as do its trends."], "members": [{"member": "e⁻ + TiCl2(OH) → TiCl(OH)⁺ + Cl + 2 e⁻", "ωB97M-V": 12.06, "PBE0-D3(BJ)": 12.07, "r²SCAN-D4": 12.2, "B2GP-PLYP-D3(BJ)": 12.11, "CCSD(T)": 12.24}, {"member": "e⁻ + ZrCl2(OH) → ZrCl(OH)⁺ + Cl + 2 e⁻", "ωB97M-V": 12.03, "PBE0-D3(BJ)": 11.99, "r²SCAN-D4": 12.04, "B2GP-PLYP-D3(BJ)": 12.08, "CCSD(T)": 12.1}, {"member": "e⁻ + HfCl2(OH) → HfCl(OH)⁺ + Cl + 2 e⁻", "ωB97M-V": 12.22, "PBE0-D3(BJ)": 12.15, "r²SCAN-D4": 12.28, "B2GP-PLYP-D3(BJ)": 12.19, "CCSD(T)": 12.22}, {"member": "e⁻ + TaCl2(OH) → TaCl(OH)⁺ + Cl + 2 e⁻", "note": "The triplet of TaCl2(OH) lies too close to its singlet to be sure of its spin. In ωB97M-V, TaCl2(OH) is a mixture of spins (⟨S²⟩ is 0.32, against 0.00 for a pure singlet), and no energy is corrected for that.", "ωB97M-V": 12.26, "PBE0-D3(BJ)": 12.09, "r²SCAN-D4": 12.18, "B2GP-PLYP-D3(BJ)": 12.16, "CCSD(T)": 12.2}, {"member": "e⁻ + MoCl2(OH) → MoCl(OH)⁺ + Cl + 2 e⁻", "ωB97M-V": 12.06, "PBE0-D3(BJ)": 12.04, "r²SCAN-D4": 12.03, "B2GP-PLYP-D3(BJ)": 11.98, "CCSD(T)": 11.98}, {"member": "e⁻ + WCl2(OH) → WCl(OH)⁺ + Cl + 2 e⁻", "ωB97M-V": 11.84, "PBE0-D3(BJ)": 11.81, "r²SCAN-D4": 11.81, "B2GP-PLYP-D3(BJ)": 11.74, "CCSD(T)": 11.69}, {"member": "e⁻ + RuCl2(OH) → RuCl(OH)⁺ + Cl + 2 e⁻", "note": "The doublet of RuCl2(OH) lies too close to its quartet to be sure of its spin.", "ωB97M-V": 11.77, "PBE0-D3(BJ)": 11.79, "r²SCAN-D4": 11.92, "B2GP-PLYP-D3(BJ)": 11.72, "CCSD(T)": 11.81}, {"member": "e⁻ + CoCl2(OH) → CoCl(OH)⁺ + Cl + 2 e⁻", "ωB97M-V": 12.01, "PBE0-D3(BJ)": 11.94, "r²SCAN-D4": 12.13, "B2GP-PLYP-D3(BJ)": 11.85, "CCSD(T)": 12.05}, {"member": "e⁻ + RhCl2(OH) → RhCl(OH)⁺ + Cl + 2 e⁻", "note": "The methods disagree on the spin of RhCl2(OH): the triplet is lower in r²SCAN-D4, by up to 0.03 eV. The relaxed RhCl2(OH) is taken as the singlet in every method.", "ωB97M-V": 12.04, "PBE0-D3(BJ)": 11.99, "r²SCAN-D4": 12.08, "B2GP-PLYP-D3(BJ)": 12.02, "CCSD(T)": 12.06}, {"member": "e⁻ + IrCl2(OH) → IrCl(OH)⁺ + Cl + 2 e⁻", "note": "The methods disagree on the spin of IrCl(OH)⁺: the quintet is lower in PBE0-D3(BJ), by up to 0.07 eV. The relaxed IrCl(OH)⁺ is taken as the singlet in every method. The spin–orbit shift, which is only rough for a transition metal's ions, is 0.33 eV for this value. Its own record has more doubts.", "ωB97M-V": 12.11, "PBE0-D3(BJ)": 12.15, "r²SCAN-D4": 12.07, "B2GP-PLYP-D3(BJ)": 12.16, "CCSD(T)": 12.08}, {"member": "e⁻ + BCl2(OH) → BCl(OH)⁺ + Cl + 2 e⁻", "ωB97M-V": 12.14, "PBE0-D3(BJ)": 12.22, "r²SCAN-D4": 12.21, "B2GP-PLYP-D3(BJ)": 12.09, "CCSD(T)": 12.19}, {"member": "e⁻ + AlCl2(OH) → AlCl(OH)⁺ + Cl + 2 e⁻", "ωB97M-V": 12.54, "PBE0-D3(BJ)": 12.56, "r²SCAN-D4": 12.63, "B2GP-PLYP-D3(BJ)": 12.49, "CCSD(T)": 12.58}, {"member": "e⁻ + GaCl2(OH) → GaCl(OH)⁺ + Cl + 2 e⁻", "ωB97M-V": 12.14, "PBE0-D3(BJ)": 12.13, "r²SCAN-D4": 12.24, "B2GP-PLYP-D3(BJ)": 12.11, "CCSD(T)": 12.19}, {"member": "e⁻ + InCl2(OH) → InCl(OH)⁺ + Cl + 2 e⁻", "ωB97M-V": 11.64, "PBE0-D3(BJ)": 11.58, "r²SCAN-D4": 11.67, "B2GP-PLYP-D3(BJ)": 11.58, "CCSD(T)": 11.65}, {"member": "e⁻ + SiCl2(OH) → SiCl(OH)⁺ + Cl + 2 e⁻", "ωB97M-V": 12.01, "PBE0-D3(BJ)": 12.14, "r²SCAN-D4": 12.15, "B2GP-PLYP-D3(BJ)": 12.01, "CCSD(T)": 12.09}, {"member": "e⁻ + GeCl2(OH) → GeCl(OH)⁺ + Cl + 2 e⁻", "ωB97M-V": 11.77, "PBE0-D3(BJ)": 11.81, "r²SCAN-D4": 11.86, "B2GP-PLYP-D3(BJ)": 11.75, "CCSD(T)": 11.81}, {"member": "e⁻ + SnCl2(OH) → SnCl(OH)⁺ + Cl + 2 e⁻", "ωB97M-V": 11.54, "PBE0-D3(BJ)": 11.51, "r²SCAN-D4": 11.57, "B2GP-PLYP-D3(BJ)": 11.47, "CCSD(T)": 11.54}], "agreement": {"margin": 0.05, "all methods": {"on_each_member's_sign": {"agree": 17, "disagree": 0}, "on_each_pair's_order": {"agree": 90, "disagree": 14, "too_close_to_tell": 32}}, "PBE0-D3(BJ) against ωB97M-V": {"on_each_member's_sign": {"agree": 17, "disagree": 0}, "on_each_pair's_order": {"agree": 100, "disagree": 3, "too_close_to_tell": 33}, "mean_difference": -0.0124, "mean_absolute_difference_as_percent_of_the_mean_size": 0.4, "mean_absolute_difference_in_changes_between_members_as_percent_of_their_mean_size": 27.9}, "r²SCAN-D4 against ωB97M-V": {"on_each_member's_sign": {"agree": 17, "disagree": 0}, "on_each_pair's_order": {"agree": 100, "disagree": 4, "too_close_to_tell": 32}, "mean_difference": 0.0524, "mean_absolute_difference_as_percent_of_the_mean_size": 0.6, "mean_absolute_difference_in_changes_between_members_as_percent_of_their_mean_size": 30.0}, "B2GP-PLYP-D3(BJ) against ωB97M-V": {"on_each_member's_sign": {"agree": 17, "disagree": 0}, "on_each_pair's_order": {"agree": 104, "disagree": 0, "too_close_to_tell": 32}, "mean_difference": -0.0394, "mean_absolute_difference_as_percent_of_the_mean_size": 0.5, "mean_absolute_difference_in_changes_between_members_as_percent_of_their_mean_size": 23.8}, "CCSD(T) against ωB97M-V": {"on_each_member's_sign": {"agree": 17, "disagree": 0}, "on_each_pair's_order": {"agree": 99, "disagree": 2, "too_close_to_tell": 35}, "mean_difference": 0.0176, "mean_absolute_difference_as_percent_of_the_mean_size": 0.5, "mean_absolute_difference_in_changes_between_members_as_percent_of_their_mean_size": 28.8}}}, {"quantity": "the threshold at 0 K of dissociative attachment, with the electron on what remains, in eV", "methods_and_checks": ["A threshold is the least energy that an electron has to bring for the parts at rest, with no barrier or resonance calculated, and a negative one means that the step gives out energy. Single points in PySCF, in a triple-zeta basis with diffuse functions (quadruple zeta for CCSD(T)), on ωB97X-D3(BJ) structures, with a shared spin–orbit shift and, unless the value is vertical, zero-point energy. A member may never have been made. Each ion has the lowest form that any start reached. Other isomers weren't searched for, and may lie lower. Thresholds of attachment aren't checked against measurements."], "members": [{"member": "e⁻ + TiCl2(OH) → TiCl(OH)⁻ + Cl", "note": "In the reference determinant of B2GP-PLYP-D3(BJ), TiCl(OH)⁻ is a mixture of spins (⟨S²⟩ is 1.08, against 0.75 for a pure doublet), which makes B2GP-PLYP-D3(BJ) less sure.", "ωB97M-V": 3.73, "PBE0-D3(BJ)": 3.99, "r²SCAN-D4": 4.16, "B2GP-PLYP-D3(BJ)": 3.96, "CCSD(T)": 3.87}, {"member": "e⁻ + ZrCl2(OH) → ZrCl(OH)⁻ + Cl", "ωB97M-V": 4.3, "PBE0-D3(BJ)": 4.46, "r²SCAN-D4": 4.52, "B2GP-PLYP-D3(BJ)": 4.36, "CCSD(T)": 4.22}, {"member": "e⁻ + HfCl2(OH) → HfCl(OH)⁻ + Cl", "ωB97M-V": 4.35, "PBE0-D3(BJ)": 4.46, "r²SCAN-D4": 4.66, "B2GP-PLYP-D3(BJ)": 4.39, "CCSD(T)": 4.27}, {"member": "e⁻ + TaCl2(OH) → TaCl(OH)⁻ + Cl", "note": "The methods disagree on the spin of TaCl(OH)⁻: the singlet is lower in r²SCAN-D4, by up to 0.09 eV. The relaxed TaCl(OH)⁻ is taken as the triplet in every method. The triplet of TaCl2(OH) lies too close to its singlet to be sure of its spin. Its own record has more doubts.", "ωB97M-V": 3.83, "PBE0-D3(BJ)": 3.9, "r²SCAN-D4": 4.17, "B2GP-PLYP-D3(BJ)": 3.84, "CCSD(T)": 3.7}, {"member": "e⁻ + MoCl2(OH) → MoCl(OH)⁻ + Cl", "ωB97M-V": 2.72, "PBE0-D3(BJ)": 2.67, "r²SCAN-D4": 2.78, "B2GP-PLYP-D3(BJ)": 2.72, "CCSD(T)": 2.57}, {"member": "e⁻ + WCl2(OH) → WCl(OH)⁻ + Cl", "ωB97M-V": 2.99, "PBE0-D3(BJ)": 3.29, "r²SCAN-D4": 3.49, "B2GP-PLYP-D3(BJ)": 3.1, "CCSD(T)": 2.93}, {"member": "e⁻ + RuCl2(OH) → RuCl(OH)⁻ + Cl", "note": "The doublet of RuCl2(OH) lies too close to its quartet to be sure of its spin.", "ωB97M-V": 0.47, "PBE0-D3(BJ)": 0.81, "r²SCAN-D4": 1.09, "B2GP-PLYP-D3(BJ)": 0.52, "CCSD(T)": 0.47}, {"member": "e⁻ + CoCl2(OH) → CoCl(OH)⁻ + Cl", "note": "In the reference determinant of CCSD(T), CoCl(OH)⁻ is a mixture of spins (⟨S²⟩ is 2.20, against 2.00 for a pure triplet), which makes CCSD(T) and B2GP-PLYP-D3(BJ) less sure.", "ωB97M-V": -0.03, "PBE0-D3(BJ)": 0.35, "r²SCAN-D4": 0.76, "B2GP-PLYP-D3(BJ)": 0.08, "CCSD(T)": 0.18}, {"member": "e⁻ + RhCl2(OH) → RhCl(OH)⁻ + Cl", "note": "The methods disagree on the spin of RhCl2(OH): the triplet is lower in r²SCAN-D4, by up to 0.03 eV. The relaxed RhCl2(OH) is taken as the singlet in every method.", "ωB97M-V": -0.38, "PBE0-D3(BJ)": -0.13, "r²SCAN-D4": 0.17, "B2GP-PLYP-D3(BJ)": -0.23, "CCSD(T)": -0.31}, {"member": "e⁻ + IrCl2(OH) → IrCl(OH)⁻ + Cl", "note": "The triplet of IrCl2(OH) lies too close to its singlet to be sure of its spin.", "ωB97M-V": 0.16, "PBE0-D3(BJ)": 0.39, "r²SCAN-D4": 0.53, "B2GP-PLYP-D3(BJ)": 0.27, "CCSD(T)": 0.12}, {"member": "e⁻ + BCl2(OH) → BCl(OH)⁻ (as loosely held pieces) + Cl", "note": "BCl(OH)⁻ has 1 stretched or broken B–Cl bond (3.95 Å). Without the long bond, its pieces are BOH (Hirshfeld charge -0.41) and Cl (Hirshfeld charge -0.59). So this value isn't comparable with an intact ion's.", "ωB97M-V": 3.14, "PBE0-D3(BJ)": 3.32, "r²SCAN-D4": 3.29, "B2GP-PLYP-D3(BJ)": 3.15, "CCSD(T)": 3.08}, {"member": "e⁻ + AlCl2(OH) → AlCl(OH)⁻ + Cl", "ωB97M-V": 3.04, "PBE0-D3(BJ)": 3.03, "r²SCAN-D4": 3.21, "B2GP-PLYP-D3(BJ)": 3.1, "CCSD(T)": 3.06}, {"member": "e⁻ + GaCl2(OH) → GaCl(OH)⁻ + Cl", "ωB97M-V": 1.46, "PBE0-D3(BJ)": 1.55, "r²SCAN-D4": 1.59, "B2GP-PLYP-D3(BJ)": 1.54, "CCSD(T)": 1.53}, {"member": "e⁻ + InCl2(OH) → InCl(OH)⁻ + Cl", "ωB97M-V": 0.79, "PBE0-D3(BJ)": 0.81, "r²SCAN-D4": 0.82, "B2GP-PLYP-D3(BJ)": 0.68, "CCSD(T)": 0.73}, {"member": "e⁻ + SiCl2(OH) → SiCl(OH)⁻ + Cl", "ωB97M-V": 2.24, "PBE0-D3(BJ)": 2.32, "r²SCAN-D4": 2.44, "B2GP-PLYP-D3(BJ)": 2.3, "CCSD(T)": 2.24}, {"member": "e⁻ + GeCl2(OH) → GeCl(OH)⁻ + Cl", "ωB97M-V": 1.02, "PBE0-D3(BJ)": 1.1, "r²SCAN-D4": 1.17, "B2GP-PLYP-D3(BJ)": 1.05, "CCSD(T)": 1.0}, {"member": "e⁻ + SnCl2(OH) → SnCl(OH)⁻ + Cl", "ωB97M-V": 0.71, "PBE0-D3(BJ)": 0.76, "r²SCAN-D4": 0.83, "B2GP-PLYP-D3(BJ)": 0.65, "CCSD(T)": 0.65}], "agreement": {"margin": 0.05, "all methods": {"on_each_member's_sign": {"agree": 15, "disagree": 1, "too_close_to_tell": 1}, "on_each_pair's_order": {"agree": 127, "disagree": 6, "too_close_to_tell": 3}}, "PBE0-D3(BJ) against ωB97M-V": {"on_each_member's_sign": {"agree": 16, "disagree": 0, "too_close_to_tell": 1}, "on_each_pair's_order": {"agree": 128, "disagree": 1, "too_close_to_tell": 7}, "mean_difference": 0.149, "mean_absolute_difference_as_percent_of_the_mean_size": 7.5, "mean_absolute_difference_in_changes_between_members_as_percent_of_their_mean_size": 7.9}, "r²SCAN-D4 against ωB97M-V": {"on_each_member's_sign": {"agree": 15, "disagree": 1, "too_close_to_tell": 1}, "on_each_pair's_order": {"agree": 128, "disagree": 4, "too_close_to_tell": 4}, "mean_difference": 0.302, "mean_absolute_difference_as_percent_of_the_mean_size": 14.5, "mean_absolute_difference_in_changes_between_members_as_percent_of_their_mean_size": 13.0}, "B2GP-PLYP-D3(BJ) against ωB97M-V": {"on_each_member's_sign": {"agree": 16, "disagree": 0, "too_close_to_tell": 1}, "on_each_pair's_order": {"agree": 130, "disagree": 1, "too_close_to_tell": 5}, "mean_difference": 0.0553, "mean_absolute_difference_as_percent_of_the_mean_size": 3.6, "mean_absolute_difference_in_changes_between_members_as_percent_of_their_mean_size": 4.6}, "CCSD(T) against ωB97M-V": {"on_each_member's_sign": {"agree": 16, "disagree": 0, "too_close_to_tell": 1}, "on_each_pair's_order": {"agree": 131, "disagree": 2, "too_close_to_tell": 3}, "mean_difference": -0.0135, "mean_absolute_difference_as_percent_of_the_mean_size": 3.5, "mean_absolute_difference_in_changes_between_members_as_percent_of_their_mean_size": 5.5}}}]}